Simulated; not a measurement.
{"formula": "Ti", "space_group": "P6_3/mmc", "property": "Bader charges", "method": {"name": "r²SCAN, with Bader's analysis of the density", "program": "our DFT code", "known_error": "In our tests on over 100 crystals, our DFT code's and VASP's mean charges of an element differed by 0.01 e in the median, and by about 0.3 e at most, in perchlorates, where our DFT code's match a calculation with all the electrons."}, "notes": ["Sites are numbered by element in the order of the structure's list, and are given only where an element's atoms differ by 0.05 e or more.", "A Bader charge is not an oxidation state: in a salt it's usually smaller, and in an alloy it also counts how the atoms share the space.", "Our own script averages the atoms' charges, and gives any maximum of the density on a bond between two like atoms of a non-metal or metalloid to those atoms.", "Electrons between the atoms, as in an electride, count as an atom's unless the density has a maximum there.", "The remaining notes are on the crystal's structure and ground state.", "A crystal with this formula and space group has been made, but this one began from another, predicted structure, and needn't have the same arrangement of atoms."], "caution": "The crystal's structure or ground state is in some doubt; see the notes after the results.", "structure": {"cell": {"a": 2.93, "c": 9.382}, "sites": [["Ti", "2a", 0, 0, 0], ["Ti", "2c", "1/3", "2/3", 0.25]], "relaxed_in": "r²SCAN", "starting_structure": "a calculated one from the Alexandria database"}, "values": {"mean_charges_e": {"Ti": 0.02}, "charges_of_unlike_sites_e": {"Ti1": 0.2, "Ti2": -0.15}, "mean_basin_volumes_Å3": {"Ti": 17.3}, "electrons_outside_the_atoms_per_formula_unit": 0.02}, "ground_state": {"method": "r²SCAN", "program": "our DFT code", "energy_above_hull_meV_per_atom": 68, "magnetic_order": "ferrimagnetic", "kind_of_order_is_decided_in_this_method": false}, "notes_on_the_results": {"notes": ["The density has maxima away from the nuclei, whose 0.02 electrons per formula unit belong to no atom.", "The remaining notes are on the crystal's structure and ground state.", "The crystal lies 68 meV per atom above another structure of this formula, one from the Materials Project in space group P6/mmm.", "The magnetic order is undecided, since the lowest states are too close to rank with confidence. DFT often gives a metal weak moments that the real one lacks, so this one's may not be real."]}, "run_times": {"this_property": ["Our DFT code, r²SCAN single point with Bader charges (4 atoms, 4,032 k-points, spin-polarised): 78 s on 4 vCPUs (AMD EPYC)."]}}